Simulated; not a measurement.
{"formula": "BaPd2F11", "space_group": "I4/mcm", "property": "orbital make-up of the electronic states", "method": {"name": "r²SCAN, with Löwdin's projections of the states", "program": "our DFT code", "known_error": "In our tests on 61 crystals, our DFT code and VASP agreed within 0.05 eV on a centre and 1 point on a share nine times in ten, but another choice of orbitals often changes a share by 10 to 60% of itself, and typically moves a centre by 0.1 eV, or by 0.3 for an early metal's d and 0.7 for a metal's p."}, "notes": ["Our DFT code projects the states on free atoms' orbitals, made orthogonal by Löwdin's method, and our own script averages over energy, so counts and shares are approximate.", "A shell's centre is the mean energy of the middle 80% of its filled states, over all its element's atoms, and its marks are the means around their 10% and 90% points. Its count includes its share of the bonds, so a formally empty shell has one too.", "What a shell has below the lowest energy that is counted, as in the 2s bands of N, O and F, is left out, so its count can be short.", "Energies are from the Fermi level, and states are counted down to −12 eV, or −17 for Ba 5p. A shell may have gaps between its marks, so its centre is a mean and needn't be a level. Weight in a distant band can pull a mark far out, and the centre too.", "Densities of states are of both spins, and are converged to about 5%, except beside narrow peaks and in dips. Those at the Fermi level are averaged over about 0.1 eV, so beside a steep edge they take in its tail.", "The rest of the states lies in shells that aren't named, such as most elements' outer s, or in no orbital, as between the atoms. Most metals' empty p shells aren't projected on, so their neighbours' counts and shares take in part of that weight.", "The empty d shell of Ba is projected on for the shares, and not for the counts.", "The d shell of Ba is wide enough to take in part of the neighbours' states, so its weight at the Fermi level can be too high.", "These states are calculated without spin–orbit coupling, which would split Ba 5p.", "The remaining notes are on the crystal's structure and ground state.", "Without a U, r²SCAN can turn an insulating oxide or halide with moments into a metal.", "r²SCAN can give a metal moments that are too large, or that the real one lacks, and can choose the wrong order."], "caution": "The crystal's structure or ground state is in some doubt; see the notes after the results.", "structure": {"cell": {"a": 9.135, "c": 11.12}, "sites": [["Ba", "4a", 0, 0, 0.25], ["Pd", "8h", 0.1538, 0.6538, 0], ["F", "4d", 0, 0.5, 0], ["F", "8h", 0.2956, 0.7956, 0], ["F", "32m", 0.0519, 0.2411, 0.3794]], "relaxed_in": "r²SCAN", "starting_structure": "a calculated one from the Alexandria database"}, "values": {"filled_shells": {"Ba 5p": {"electrons_per_atom": 5.9, "centre_eV": -9.3, "lower_mark_eV": -9.4, "upper_mark_eV": -7.7}, "Pd 4d": {"electrons_per_atom": 7.4, "centre_eV": -3.85, "lower_mark_eV": -6.0, "upper_mark_eV": -0.3}, "F 2p": {"electrons_per_atom": 5.5, "centre_eV": -2.42, "lower_mark_eV": -5.1, "upper_mark_eV": -0.7}}, "states_at_the_fermi_level_per_eV_per_atom": 0.74, "mean_states_per_eV_per_atom_in_ranges_from_the_fermi_level": {"−1.5 to 0 eV": 1.01, "−0.3 to 0 eV": 1.19, "0 to 0.3 eV": 0.23, "0 to 1.5 eV": 0.045}, "shares_at_the_fermi_level_percent": {"F 2p": 61, "Pd 4d": 37, "the rest": 2}, "states_at_the_fermi_level_per_eV_per_atom_of_its_element": {"Ba 5d": 0.022, "Pd 4d": 1.91, "F 2p": 0.58}}, "ground_state": {"method": "r²SCAN", "program": "our DFT code", "energy_above_hull_meV_per_atom": 40, "magnetic_order": "ferromagnetic", "kind_of_order_is_decided_in_this_method": false}, "notes_on_the_results": {"notes": ["Within 1.5 eV of the Fermi level the density of states, per eV and atom and averaged over about 0.1 eV, is highest (2.11) at −1.35 eV. It stays above half of that from −2.38 to −1.18 eV, which reaches beyond those 1.5 eV. Within 1.5 eV of the Fermi level it is lowest (0.000) at +0.95 eV.", "The remaining notes are on the crystal's structure and ground state.", "The magnetic order is undecided, since the lowest states are too close to rank with confidence.", "The ground state's Fermi level lies about 0.1 eV below a gap of about 1.7 eV, with 2 holes between them for every 28 atoms."]}, "run_times": {"this_property": ["Our DFT code, r²SCAN single point with density of states, 2 runs (28 atoms, 6×6×6 k-mesh, 10×10×10 k-mesh for the density of states, spin-polarised): 2.1 to 3.0 min each on 16 vCPUs (AMD EPYC).", "Of these, the runs added for the analysis of the shells (methods run: r²SCAN) used 34 vCPU-minutes.", "Of these, the runs added for the analysis of the Fermi level (methods run: r²SCAN) used 48 vCPU-minutes.", "A calculation may also rest on runs that weren't added for it."]}}